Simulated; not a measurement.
{"series": "The size of Ga on a site of Si in metals", "what_changes": "the host", "about": "These values are gathered from the members' own records, and the series may have further members that aren't given here. A pair of members is compared in the methods that have both. The methods disagree on it if two put it in opposite orders, each by more than any stated margin, and it's otherwise too close to tell if one is within that margin. Signs are counted likewise. A percentage is null where the mean size is within the margin. Agreement between methods doesn't show that they're right.", "quantities": [{"quantity": "the relaxation volume, in Å³", "methods_and_checks": ["Plane-wave PAW DFT, from supercells' stresses, with each method on its own lattice. On about 4×4×4 k-points the main method (PBEsol, or RPBE in Fe, Co and Ni) missed 63 measured volumes of solutes and vacancies in elemental metals by just over 25% of their mean size on average, with every clear sign right, which narrowly fails a mark that was set beforehand. It was worst in iron and for both vacancies that were checked, whose contractions came out about twice the measured ones. No compound was checked. The series' departures from straight lines depend on the k-mesh, and are unsure."], "members": [{"member": "B20 CoSi", "PBEsol": 2.9, "r²SCAN": 3.1, "RPBE": 3.6}, {"member": "C11b MoSi2", "PBEsol": 2.1, "r²SCAN": 2.2, "RPBE": 2.6}, {"member": "C54 TiSi2", "PBEsol": 3.4, "r²SCAN": 3.6, "RPBE": 4.1}, {"member": "fluorite-type CoSi2", "PBEsol": 3.2, "r²SCAN": 3.4, "RPBE": 4.0}, {"member": "fluorite-type NiSi2", "PBEsol": 1.1, "r²SCAN": 0.9, "RPBE": 1.7}, {"member": "orthorhombic NiSi", "PBEsol": 2.3, "r²SCAN": 2.3, "RPBE": 3.0}], "agreement": {"margin": 0.7, "all methods": {"on_each_member's_sign": {"agree": 6, "disagree": 0}, "on_each_pair's_order": {"agree": 10, "disagree": 0, "too_close_to_tell": 5}}, "r²SCAN against PBEsol": {"on_each_member's_sign": {"agree": 6, "disagree": 0}, "on_each_pair's_order": {"agree": 10, "disagree": 0, "too_close_to_tell": 5}, "mean_difference": 0.0833, "mean_absolute_difference_as_percent_of_the_mean_size": 6.0, "mean_absolute_difference_in_changes_between_members_as_percent_of_their_mean_size": 17.5}, "RPBE against PBEsol": {"on_each_member's_sign": {"agree": 6, "disagree": 0}, "on_each_pair's_order": {"agree": 10, "disagree": 0, "too_close_to_tell": 5}, "mean_difference": 0.667, "mean_absolute_difference_as_percent_of_the_mean_size": 26.7, "mean_absolute_difference_in_changes_between_members_as_percent_of_their_mean_size": 11.7}}}]}